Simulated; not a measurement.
{"formula": "SnS2", "space_group": "Fd-3m", "property": "point defect", "of": {"defect": "Sn on S's site"}, "method": {"name": "r²SCAN supercell at one k-point, searched from several starting structures in PBEsol, corrected for its size, and set against HSE06's band edges", "program": "VASP 6.6.1, with our DFT code for the band edges and the permittivity, and pydefect 0.10.1 for the correction", "known_error": "This sort of defect wasn't checked systematically, but donors' levels deeper than 0.1 eV were 0.4 eV from measured ones on average, and anion vacancies' 0.6 eV; formation energies were 0.5 eV off for Schottky and Frenkel pairs, nearly all in halides, and a like calculation of neutral oxygen vacancies was 0.8 eV off."}, "notes": ["The remaining notes are on the crystal's structure and ground state.", "The gap in r²SCAN is typically 20 to 30% too narrow, by our tests."], "caution": "Some of these results are doubtful; see the notes after them.", "structure": {"origin_choice": 2, "cell": {"a": 10.44}, "sites": [["Sn", "16c", 0, 0, 0], ["S", "32e", 0.2469, 0.2469, 0.2469]], "relaxed_in": "r²SCAN", "starting_structure": "a calculated one from the Materials Project"}, "values": {"host_band_gap_eV": 2.08, "stable_charges": [4, 2, 0, -2], "further_charges_may_be_stable": true, "transition_levels": [{"charges": "+4/+2", "above_valence_band_eV": 1.27, "below_conduction_band_eV": 0.8}, {"charges": "+2/0", "above_valence_band_eV": 1.72, "below_conduction_band_eV": 0.35}, {"charges": "0/-2", "above_valence_band_eV": 2.06, "below_conduction_band_eV": 0.01}], "formation_energy_with_fermi_level_at_valence_band_top_eV": {"+4": -3.62, "+3": -2.33, "+2": -1.07, "+1": 0.65, "0": 2.37, "-1": 4.47, "-2": 6.5}, "formation_energy_with_fermi_level_in_mid_gap_eV": null, "growth_for_these_energies": {"favours_the_defect": "most", "chemical_potentials_from_elements_at_0_K_eV": {"Sn": -0.52, "S": -0.47}, "in_equilibrium_with": ["solid Sn₂S₃ from the Materials Project"]}, "opposite_growth": {"chemical_potentials_from_elements_at_0_K_eV": {"Sn": -1.46, "S": 0.0}, "in_equilibrium_with": ["elemental S"], "adds_to_formation_energy_eV": 1.42}, "capture_of_a_carrier": {"charge_before": 2, "captures": "hole", "zero_phonon_line_eV": 1.26, "relaxation_energy_eV": 0.52, "mean_phonon_energy_meV": 24, "huang_rhys_factor": 21.5, "classical_barrier_to_nonradiative_capture_eV": 0.26, "emission_peak_if_radiative_eV": 0.74, "emission_width_at_300_K_eV": 0.4}}, "ground_state": {"method": "r²SCAN", "program": "our DFT code", "energy_above_hull_meV_per_atom": 0, "magnetic_order": "none"}, "notes_on_the_results": {"notes": ["Charges from +4 to −2 were calculated, in a supercell of 48 atoms whose images lie 10.4 Å apart. There, at one mean-value k-point, away from Γ, VASP relaxed 22 defect structures with PBEsol, and then, with r²SCAN, the best at each charge that the defect held. A relaxation stops, often at its first step in the second functional, once it is predicted to gain under 4 meV more in the first or 8 meV in the second, and that gain is counted. One that runs out of steps may have up to 50 meV left. The size correction (after Kumagai and Oba) uses a static permittivity of 12.6.", "Aligned by the mean electrostatic potential, HSE06's valence-band top lies 0.36 eV below r²SCAN's, and its conduction-band bottom 0.18 eV above r²SCAN's, whose gap is 1.54 eV with the supercell's settings. These values leave out spin–orbit coupling, which hardly changes the ground state's gap. Unless it is said below, a deep level stays put while those edges move, so its depth changes by that edge's shift.", "The level (+4/+2) takes more than one electron at once, but there the charge +3 lies 0.01 eV higher, so near that a negative U isn't shown. The level (+2/0) takes more than one electron at once, but there the charge +1 lies 0.00 eV higher, so near that a negative U isn't shown. The level (0/−2) takes more than one electron at once, but there the charge −1 lies 0.04 eV higher, so near that a negative U isn't shown.", "At a charge of −2, it has 3 Sn at 2.88 to 2.92 Å and 3 S at 3.35 to 3.41 Å, where S had 3 Sn at 2.58 Å, and lies 0.5 Å off the site. At a charge of 0, it has 3 S at 2.59 to 2.64 Å, where S had 3 Sn at 2.58 Å (of which 3 Sn are now 3.67 to 4.15 Å away), and lies 1.7 Å off the site. At a charge of +2, it has 3 S at 2.61 Å, where S had 3 Sn at 2.58 Å (of which 3 Sn are now 3.51 to 4.19 Å away), and lies 1.7 Å off the site. At a charge of +4, it has 3 S at 2.58 Å, where S had 3 Sn at 2.58 Å (of which 3 Sn are now 4.05 Å away), and lies 1.7 Å off the site.", "At a charge of +2 the defect can capture a hole from the valence-band top, which frees 1.26 eV. The atoms then move, by 4.0 amu^½ Å in mass-weighted distance, and give 0.52 eV to phonons, so the emission peaks at 0.74 eV. Of that relaxation, 0.14 eV is the correction for the cell's size, mostly for the ions' polarisation beyond it. The motion and its forces are only those within the cell. By the forces that set off that motion, the phonons' mean energy is 24 meV, and so the Huang–Rhys factor is 21. That makes the band 0.26 eV wide at half its height in the cold, and 0.40 eV at 300 K. The two states' parabolas cross 0.26 eV up, which is the classical barrier to capture without light. Any error in HSE06's gap passes into these energies. This capture is at the level (+3/+2), 1.26 eV above the valence-band top and 0.82 eV below the conduction-band bottom. That isn't among the levels above, since the state at a charge of +3 misses being stable by 0.01 eV where it comes nearest. In that state, with one unpaired electron and 58% of the atoms' spin on one Sn and two S, it has 3 S at 2.59 Å, where S had 3 Sn at 2.58 Å (of which 3 Sn are now 3.75 to 4.11 Å away), and lies 1.7 Å off the site. Stiff modes rule the phonons' mean energy, so the Huang–Rhys factor is a lower bound. In our tests in GaN, this method's emission peaks were 0.15 to 0.9 eV too low.", "That near the conduction-band bottom, and at so high a charge, (0/−2) may not lie in the gap at all, given the error of the correction for the cell's size.", "These numbers aren't settled, and are only for information. In mid-gap the formation energy came out at 0.53 eV.", "With the Fermi level less than 0.90 eV above the valence-band top its energy is below zero, so it would form until it had pushed the Fermi level back.", "The size correction reaches 2.3 eV, so the energy at a charge of +4 is less sure. The level (0/−2) lies inside r²SCAN's own conduction band, and would leave the gap if it moved with that edge to HSE06's. No charge more positive than +4 was calculated, though it may reach one, so a level may be missing, and the formation energy too high. Only the nearest neighbours are listed, so longer bonds may be left out.", "Another form of this crystal is 4 meV per atom lower, so this one may be unstable to a distortion that this supercell can't hold."]}, "run_times": {"this_property": ["Our DFT code, HSE06 single point (12 atoms, 3×3×3 k-mesh): 15 s on 16 vCPUs (AMD EPYC).", "Our DFT code, HSE06 single point with band energies (12 atoms, 3×3×3 k-mesh, bands at 1 k-point): 16 s on 16 vCPUs (AMD EPYC).", "Our DFT code, r²SCAN single point with band energies (12 atoms, 4×4×4 k-mesh, bands at 4 k-points): 7 s on 4 vCPUs (Intel Xeon 6975P-C).", "Our DFT code, r²SCAN DFPT Γ-point phonons, permittivity and Born charges with their ground state (12 atoms, 4×4×4 k-mesh, further k-points of its own for the field's response): 62 s on 4 vCPUs (Intel Xeon 6975P-C).", "pydefect, finite-size charge corrections, 28 runs: 2 to 4 s each on 4 vCPUs, summing to 70 s.", "Its runs, timed or not, include those on the perfect crystal, and any on an element, but not those behind its hull of competing phases."]}}